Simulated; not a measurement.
{"formula": "PbCoF4", "space_group": "I4_1/a", "property": "magnetic ground state among collinear orders", "method": {"name": "r²SCAN+U (U = 2.3 eV on Co)", "program": "dft", "known_error": "On oxides and halides with a U in our tests, it told rightly whether a magnet has a net moment or is an antiferromagnet in 158 of 184, missed measured ordered moments by 0.3 μB on average, and gave an order to 10 of 11 that really have none. Its competing phases and elements may have used any of our builds. Put on one zero, their energies agreed within 0.13 meV per atom in nine of ten, but about one magnetic run in fifty ended in another state."}, "notes": ["The moments are spins alone, and a site's is that within a sphere whose radius is about 0.4 of its atom's shortest bond.", "The values with spin–orbit coupling rest on a further run, with no atom moved and the spins started along c. All the others leave it out.", "In our tests on five chlorides and bromides, the gap in r²SCAN with a U was up to 1.5 eV too narrow. We have tested no fluoride, whose gap may be several eV too narrow.", "With spin–orbit coupling a gap in r²SCAN+U is usually too narrow, so it needn't be nearer the real one than the gap without."], "caution": "Some of these results are doubtful; see the notes after them.", "values": {"magnetic_order": "antiferromagnetic", "kind_of_order_is_decided_in_this_method": true, "net_moment_μB_per_formula_unit": 0.0, "site_moments_μB": {"Co": [2.58, -2.58], "F": [0.03, -0.03]}, "with_spin_orbit": {"sizes_of_spin_moments_μB": {"Co": 2.57}}, "without_it_on_the_same_k_points": {"sizes_of_spin_moments_μB": {"Co": 2.58}}, "list_of_orders": [{"order": "the ground state's order (spins opposed in all of the Co–Co pairs at 4.02 Å and none at 5.54 Å)", "energy_meV_per_magnetic_atom": -1.6}, {"order": "spins opposed in 3/4 of the Co–Co pairs at 4.02 Å and half at 5.54 Å", "energy_meV_per_magnetic_atom": -1.1}, {"order": "spins opposed in half of the Co–Co pairs at 4.02 Å and all at 5.54 Å", "energy_meV_per_magnetic_atom": -0.9}, {"order": "spins opposed in half of the Co–Co pairs at 4.02 Å and none at 5.54 Å", "energy_meV_per_magnetic_atom": -0.8}, {"order": "parallel spins", "energy_meV_per_magnetic_atom": 0}]}, "structure": {"origin_choice": 2, "cell": {"a": 5.535, "c": 11.656}, "sites": [["Pb", "4a", 0, 0.25, 0.125], ["Co", "4b", 0, 0.25, 0.625], ["F", "16f", 0.1758, 0.0091, 0.7145]], "relaxed_in": "r²SCAN+U (U = 2.3 eV on Co)", "starting_structure": "a calculated one from the Alexandria database"}, "ground_state": {"method": "r²SCAN+U", "program": "dft", "energy_above_hull_meV_per_atom": 44}, "notes_on_the_results": {"notes": ["By their coarse meshes of k-points, the list's energies can be several meV off.", "Spins are opposed in all of the Co–Co pairs at 4.02 Å and in none at 5.54 Å. The spins form alternating (001) layers, 2.9 Å apart.", "This is the lowest state found from seven collinear starts. The list's distances and energies, per Co, are from rougher runs with fewer k-points, on the structure relaxed from parallel spins. With the full k-points, and relaxed only where that promised a gain, this state lies 1.6 meV per Co below parallel spins. Relaxing this order promised next to no gain, so its structure is the one to which the parallel start relaxed. The list leaves out further states, from −0.6 up.", "The electrons with a U may settle in several states, and this is the lowest that a search found in this cell."]}}